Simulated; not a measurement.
{"formula": "Sc2GaS4", "space_group": "Fd-3m", "property": "plasma frequency and Fermi velocity", "method": {"name": "r²SCAN", "program": "The DFT code and BoltzTraP2 26.3.1", "known_error": "In our tests on 28 metals, its plasma frequencies missed the measured ones by 13% in the median and were mostly too high, most of all in the magnets Fe and FeSn, at 1.7 and 2.6 times the measured."}, "notes": ["BoltzTraP2 interpolated the bands from 73 irreducible k-points. The sums over the Fermi surface are at 300 K, without spin–orbit coupling. The plasma frequency is Drude's, unscreened. All electrons are taken to have one mean free path λ, which isn't calculated. Correlations that make electrons heavier are left out."], "structure": {"origin_choice": 2, "cell": {"a": 10.471}, "sites": [["Sc", "16c", 0, 0, 0], ["Ga", "8b", 0.375, 0.375, 0.375], ["S", "32e", 0.247, 0.247, 0.247]], "relaxed_in": "r²SCAN", "starting_structure": "a calculated one from the Alexandria database"}, "values": {"plasma_frequency_eV": 2.37, "rms_fermi_velocity_1e5_m_per_s": 4.05, "resistivity_times_mean_free_path_1e-16_ohm_m2": 37.4}, "ground_state": {"method": "r²SCAN", "program": "dft", "energy_above_hull_meV_per_atom": 65, "magnetic_order": "none"}, "notes_on_the_results": {"notes": ["On their own k-mesh, these sums have 0.27 states per eV and atom at the Fermi level."]}, "run_times": {"this_property": ["r²SCAN single point with band energies, 2 runs (14 atoms, 6×6×6 k-mesh): 14 s (bands at 20 k-points) and 18 s (bands at 35 k-points) on 4 vCPUs (AMD EPYC).", "r²SCAN single point with band energies, 3 runs (14 atoms, 6×6×6 k-mesh): from 10 s (bands at 73 k-points) to 21 s (bands at 320 k-points) on 16 vCPUs (AMD EPYC), summing to 51 s.", "BoltzTraP2, band interpolation and Boltzmann transport, 3 runs (14 atoms, 4 bands): from 4 s (20 irreducible k-points) to 4 s (73 irreducible k-points) on 4 vCPUs (AMD EPYC), summing to 12 s.", "Together these used 17 vCPU-minutes."]}}